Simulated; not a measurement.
{"step": "Mo(NH2)(OH)* → Mo(H2O)(NH)*", "face": "β-Mo₂N(001)", "about": "Part of a network of reactions for the thermal atomic layer deposition of Mo2N on itself. The slab was cut from the crystal at rev-vdW-DF2's lattice (a = 4.244, c = 7.987 Å), and is 10.3 Å thick, with its lowest 67% of atoms held and Mo and N outermost. In rev-vdW-DF2 it had the lowest surface energy of 12 endings with the film's own formula, of 8 low-index faces that aren't polar, each in its smallest cell. In rev-vdW-DF2's tests of this slab with Cl, CO and an adatom, a finer k-mesh than the energies' moved an energy of adsorption by up to 0.03 eV (1.3%), a wider cell (where the site was the same) by 0.01 eV (0.4%), and more held layers by 0.01 eV (0.6%), where the percentages are of those energies' mean size. In rev-vdW-DF2 3.5% of the bulk crystal's phonon modes are imaginary, down to 125i cm⁻¹, so it may distort, though this slab didn't. By that functional's static energies this ending would take up more N wherever the film is stable, so a lone fragment here binds to a face that would probably be partly covered. Vibrations are taken on a rigid slab, so by the reduced mass the stretch of a bond to one of its N, other than H's, can be a quarter or more too low. The film is taken to be this form of the crystal, though it may grow in another, or be amorphous.", "method": "Plane-wave PAW DFT in our DFT code. rev-vdW-DF2 made the structures and vibrations, from starts that learned potentials proposed, and r²SCAN+rVV10, optB88-vdW and RPBE are single points on those structures. optB88-vdW is close kin to rev-vdW-DF2, so their agreement shows little, and RPBE has no dispersion, so it binds large fragments too weakly. A star marks what is adsorbed. Each fragment is alone in its cell on a clean face, where a film that grows is crowded and rough. Energies are electronic, with no zero-point energy unless they say so. The slab is Mo72N36, with its lowest 72 atoms held, in a cell of 1.08 nm² by 27.5 Å, with a dipole correction. Its k-mesh is 2×2 shifted for structures and 3×3 shifted for energies, which are extrapolated from a Gaussian smearing of 0.2 eV. Each energy had a search for lower electronic states. rev-vdW-DF2's also tested for a magnet, and the other methods have spin only where it found one. Wavenumbers are with the slab held still, so by the reduced mass the stretch of a bond to one of its atoms is too low, by up to about half where that atom is much the lighter. Reactants and products are each at their lowest found, and apart, from runs that aren't among those timed here. Atoms count as bonded within 1.22 times the sum of their covalent radii plus 0.1 Å, and hollows of different stacking aren't told apart.", "search": "The learned potential PET-MAD began 18 scans and 40 guesses with the bonds half made, and refined the lowest, which it also tried at 24 other places. Another learned potential climbed from 32 copies of the lowest tops. DFT tried 3 of the lowest paths, and a lower one may exist. Moves between sites and conformers are taken to be faster than the step. One calculator jumped between all these structures, which is the likely cause of any warning on its trajectory's energy.", "known_errors": ["Against 15 barriers of small molecules on Ru, Rh, Ir and NiAl, derived from measurements (three are those of functionals that match molecular beams, one of them RPBE), the mean absolute error was 0.41 eV (46% of the mean size) in rev-vdW-DF2, 0.50 (55%) in r²SCAN+rVV10, 0.35 (39%) in optB88-vdW and 0.16 (18%) in RPBE. On average rev-vdW-DF2 put the 7 from the gas 0.56 eV (77%) too low, the 5 splittings on the surface 0.29 eV (31%) too low and the 3 recombinations 0.28 eV (22%) too high. In rev-vdW-DF2, 29 differences between them of over 0.2 eV (0.87 on average) were 58% off, and 86% had the right sign. So rev-vdW-DF2 missed our pass mark (0.2 eV and 25%, with differences under 50% off and 85% right in sign). RPBE met it. Trends between faces are barely tested. No measured case had a halogen, a precursor or a large ligand, or was on Mo or a silicide.", "In all 26 whole reactions that were checked against tabulated enthalpies (of metal halides, carbonyls and RuO₄), all four methods put the way from the gaseous precursor to the film too far uphill, by a mean 1.6 to 1.9 eV a molecule (47% to 57% of the mean size). Their spread doesn't show this error, and how it's shared among the steps is unknown.", "A random 162 steps were searched again on PET-MAD alone, about three times as hard and from another seed. In rev-vdW-DF2 its top was over 0.1 eV lower (about 14% of a typical barrier) in 24, and that much higher in 11. Only 10 of the lower ones were converged saddles that lead to the products, and those were at most 0.5 eV lower.", "As a test of the program alone, VASP made r²SCAN+rVV10 single points on the same structures for 1099 steps of smaller fragments without spin. Its barriers differed from our DFT code's by a mean 0.004 eV (0.6% of their mean size), and by at most 0.03."], "outcome": "The top is a saddle that was converged on DFT's forces, with a negative curvature along its mode. DFT relaxations from its two sides gave the structures before and after it. Those could stop at 0.05 eV/Å, so either may be a shelf and no true minimum.", "top_above_the_reactants_eV": {"rev-vdW-DF2": 2.03, "r²SCAN+rVV10": 2.06, "optB88-vdW": 2.12, "RPBE": 1.86, "range": "0.26 eV, 13% of their mean size (0.09 eV without RPBE)"}, "reaction_energy_eV": {"rev-vdW-DF2": 1.52, "r²SCAN+rVV10": 1.59, "optB88-vdW": 1.6, "RPBE": 1.5, "range": "0.10 eV, 6% of their mean size (0.08 eV without RPBE)", "signs": "agree"}, "rates": {"about": "By transition-state theory, at kT/h over the highest in free energy of the top and the two sides, with no tunnelling, diffusion or count of equivalent paths. Where two fragments meet, a constant is per site, and is to be multiplied by both coverages. The adsorbate's atoms vibrate harmonically on a rigid slab, with imaginary modes and those under 50 cm⁻¹ raised to that, which understates the entropy of what is loosely bound.", "°C": [200, 300, 400], "forward": {"rev-vdW-DF2_zero_point_change_to_the_top_eV": -0.15, "rev-vdW-DF2_prefactor_over_the_top_at_300_°C_per_s": "2.6e+13", "log10_rate_constant_per_s": {"rev-vdW-DF2": [-6.8, -3.2, -0.7], "r²SCAN+rVV10": [-7.1, -3.4, -0.9], "optB88-vdW": [-7.7, -3.9, -1.3], "RPBE": [-4.9, -1.7, 0.6], "range": [2.8, 2.2, 1.9], "range_without_RPBE": [0.9, 0.7, 0.6]}}, "backward": {"rev-vdW-DF2_zero_point_change_to_the_top_eV": -0.09, "rev-vdW-DF2_prefactor_over_the_top_at_300_°C_per_s": "1.9e+12", "log10_rate_constant_per_s": {"rev-vdW-DF2": [7.8, 8.5, 9.1], "r²SCAN+rVV10": [8.2, 8.9, 9.4], "optB88-vdW": [7.6, 8.4, 9.0], "RPBE": [9.4, 9.9, 10.2], "range": [1.8, 1.5, 1.2], "range_without_RPBE": [0.6, 0.5, 0.4]}}}, "in_rev-vdW-DF2": {"apart": {"Mo(NH2)(OH)*": "Mo to 4 Mo; N to 1 Mo; O to 1 Mo", "Mo(H2O)(NH)*": "Mo to 4 Mo; N to 2 Mo"}, "along_the_path": {"before": {"eV_against_the_top_on_the_structures_mesh": -1.6, "parting_N2–H3_Å": 1.03, "forming_H3–O5_Å": 3.58, "bonded": "Mo to 4 Mo; N to 1 Mo"}, "top": {"eV_against_the_top_on_the_structures_mesh": 0.0, "parting_N2–H3_Å": 1.43, "forming_H3–O5_Å": 1.16, "bonded": "Mo to 5 Mo; N to 1 Mo"}, "after": {"eV_against_the_top_on_the_structures_mesh": -0.48, "parting_N2–H3_Å": 4.07, "forming_H3–O5_Å": 0.98, "bonded": "Mo to 4 Mo; N to 1 Mo"}}, "at_the_top": {"bonds_to_the_slab_Å": {"Mo1–Mo(s)": [2.34, 2.64, 2.7, 3.04, 3.41], "N2–Mo(s)": [2.08]}, "own_bonds_Å": {"Mo1–N2": 2.04, "Mo1–H3": 2.13, "N2–H4": 1.03, "Mo1–O5": 2.16, "H3–O5": 1.16, "O5–H6": 0.97}, "bader_charge_e": -0.24, "bader_charges_e": {"Mo1": 0.69, "N2": -1.23, "H3": 0.55, "H4": 0.34, "O5": -1.15, "H6": 0.56}, "work_function_eV": {"clean": 4.15, "with_it": 4.17}, "d_band_centre_of_the_bonded_atoms_when_clean_eV": -0.33, "largest_move_of_a_slab_atom_Å": 0.17, "wavenumbers_cm-1": "1005i 69 102 133 169 213 271 427 517 566 620 641 700 796 1413 1638 3306 3675", "structure_Å": "Mo1 0.00 0.00 1.31; N2 1.74 -0.90 1.91; H3 0.77 -1.15 2.93; H4 2.52 -0.40 2.36; O5 -0.25 -0.77 3.32; H6 -0.89 -1.50 3.38; Mo(s) 0.50 0.24 -2.05; Mo(s) -1.03 -1.33 -0.32; Mo(s) 1.94 1.72 -0.26; Mo(s) -1.00 1.89 -0.22; Mo(s) 1.94 -1.17 -0.15"}}, "doubts": ["Some of these results are doubtful; see the notes after them."], "notes_on_the_results": {"doubts": ["Mo(NH2)(OH)* had the program's warning on its electronic state: density in vacuum."]}, "run_times": ["a search for a fragment's poses with the learned potential PET-MAD (114 atoms): 942 s on 16 vCPUs (AMD EPYC).", "a search for a step's saddles with the learned potential PET-MAD (114 atoms): 927 s on 16 vCPUs (AMD EPYC).", "rev-vdW-DF2 search for a saddle and its ends in our DFT code, with the learned potential PET-MAD choosing the steps, 2 runs (114 atoms): 4,263 to 4,684 s each on 16 vCPUs (Intel Xeon).", "rev-vdW-DF2 relaxation of a slab in our DFT code (108 atoms): 56 s on 16 vCPUs (AMD EPYC).", "rev-vdW-DF2 single point on a slab in our DFT code, with a search for lower electronic states, 3 runs (108 to 114 atoms): 31 to 1,780 s each on 16 vCPUs (AMD EPYC, Intel Xeon).", "r²SCAN+rVV10 single point on a slab in our DFT code, with a search for lower electronic states, 2 runs (108 to 114 atoms): 227 to 718 s each on 16 vCPUs (AMD EPYC, Intel Xeon).", "optB88-vdW single point on a slab in our DFT code, with a search for lower electronic states, 2 runs (108 to 114 atoms): 95 to 309 s each on 16 vCPUs (Intel Xeon).", "RPBE single point on a slab in our DFT code, with a search for lower electronic states, 2 runs (108 to 114 atoms): 122 to 132 s each on 16 vCPUs (Intel Xeon).", "searches for saddles and their ends with a learned potential, and not DFT (114 atoms): 27 s on one shared H100.", "rev-vdW-DF2 force constants of an adsorbate by finite differences in our DFT code (114 atoms): 1,962 s on 16 vCPUs (Intel Xeon)."]}